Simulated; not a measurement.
{"title": "K dissolved in Os", "series": ["Guests in Os, on the host's site", "K in elemental metals, on the host's site"], "method": "Plane-wave PAW DFT in our DFT code, in a neutral periodic cell of the ideal crystal, of fixed size, at 0 K, with no zero-point energy or spin–orbit coupling. The learned potential PET-OMat-S 1.0 proposed starting structures, and gives none of the values. r²SCAN relaxed them with quicker settings: a 3×3×2 k-mesh, a smearing of 0.2 eV, coarser grids, larger cores for a host's late metals, and plane waves that fade out around 390 eV. r²SCAN's energies are single points at those structures, on a 6×6×5 mesh (interpolated from a coarser one) with that cutoff at 570 eV and a search for lower electronic and magnetic states, and are extrapolated from a smearing of 0.1 eV to none. PBEsol, RPBE and optB86b-vdW gave single points on the coarse mesh, with spin only where r²SCAN has moments and with those structures stretched to each one's own lattice, and take r²SCAN's correction for the mesh.", "definitions": "A solution energy is that of putting one guest atom in the crystal, and is positive where that costs energy. The guest comes from body-centred cubic K. A removed host atom joins the host. A relaxation volume is by how much the defect would swell the crystal at a fixed shape (which the bulk modulus also assumes), from the cell's pressure. The strain energy is roughly what that swelling would take off the solution energy, and hasn't been taken off. A route's highest saddle includes the making of any vacancy, and so is its activation energy in equilibrium, along its easiest direction. Routes and sites that aren't listed aren't compared, and may be lower.", "known_errors": "These solution energies haven't been checked against measurements. In metals, solutes' activation energies by vacancies were on average 6% off the measured ones, and their differences 74%. That misses our mark for the differences. In tests, a final mesh 1.6 times as dense moved 9 solution energies by 0.03 eV on average (0.9% of their size, and 0.06 eV at most). Cells of twice the size moved 15 solution energies by 0.05 eV on average (1.4% of their size, and 0.19 eV at most). VASP in our DFT code's place moved 9 solution energies by 0.01 eV on average (0.3% of their size, and 0.03 eV at most).", "host": {"name": "Os", "structure": "hexagonal close-packed", "space_group": "P6_3/mmc (194)", "r²SCAN lattice constants, Å": [2.738, 2.738, 4.318], "r²SCAN bulk modulus, GPa": 427, "supercell": "96 sites, at least 10.95 Å from their images"}, "sites": {"on the Os site": {"solution energy, eV": {"r²SCAN": 8.0, "PBEsol": 7.85, "RPBE": 8.02, "optB86b-vdW": 7.43}, "agreement": "r²SCAN, PBEsol, RPBE and optB86b-vdW put it from 7.43 to 8.02 eV, a spread of 7% of r²SCAN's value.", "in r²SCAN": {"guest's nearest atoms' distances, Å": {"Os": [2.78, 2.78, 2.78, 2.78, 2.78, 2.78, 2.82, 2.82, 2.82, 2.82, 2.82, 2.82]}, "guest's Bader charge, e": 0.49, "guest's Bader volume, Å³": 10.9, "guest's moment, μB": 0.0, "relaxation volume, Å³": 7.8, "those distances in the perfect crystal, Å": {"Os": [2.68, 2.68, 2.68, 2.68, 2.68, 2.68, 2.74, 2.74, 2.74, 2.74, 2.74, 2.74]}, "guest's distance from the site, Å": 0.0, "largest move of a host atom, Å": 0.1, "strain energy of the fixed cell, eV": 0.06, "atoms around the guest (x y z from it, Å)": "Os 1.40 -0.81 -2.25; Os -1.41 -0.81 -2.25; Os 1.40 -0.81 2.25; Os 0.00 1.62 -2.25; Os 0.00 1.62 2.25; Os -1.41 -0.81 2.25; Os 2.82 0.00 0.00; Os 1.42 -2.44 0.00; Os -1.42 -2.44 0.00; Os 1.41 2.45 0.00; Os -2.82 0.00 0.00; Os -1.41 2.45 0.00"}}}, "compared": {"each route's highest saddle over the guest on its lowest site, eV": {"by vacancies": {"r²SCAN": 4.9, "PBEsol": 5.22, "RPBE": 4.59, "optB86b-vdW": 4.97}}}, "run_times": ["r²SCAN relaxation of the perfect supercell, in our DFT code (96 atoms): 90 s on 16 vCPUs (AMD EPYC).", "r²SCAN single points at the full cutoff, on the fine mesh with a search for lower electronic states, and on the coarse mesh, in our DFT code (96 atoms): 1,762 s on 16 vCPUs (AMD EPYC).", "single points in PBEsol, RPBE, optB86b-vdW, in our DFT code (96 atoms): 238 s on 8 vCPUs (AMD EPYC).", "relaxations of a reference crystal or molecule in each functional, in our DFT code, 4 runs (2 atoms): 8 to 20 s each on 8 vCPUs (AMD EPYC, Intel Xeon 6975P-C).", "a search for single sites' forms with the learned potential PET-OMat-S 1.0, which only proposes structures (96 atoms): 49 s on 4 vCPUs (AMD EPYC).", "r²SCAN relaxations of one site, in our DFT code (96 atoms): 142 s on 8 vCPUs (AMD EPYC 9755).", "r²SCAN single points at the full cutoff, on the fine mesh with a search for lower electronic states, and on the coarse mesh, in our DFT code (96 atoms): 41 s on one H100.", "single points in PBEsol, RPBE, optB86b-vdW, in our DFT code (96 atoms): 12 s on one H100."]}